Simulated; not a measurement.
{"formula": "Ba2Pd6SbAs", "space_group": "R-3m", "property": "plasma frequency and Fermi velocity", "method": {"name": "r²SCAN", "program": "The DFT code and BoltzTraP2 26.3.1", "known_error": "In our tests on 28 metals, its plasma frequencies missed the measured ones by 13% in the median and were mostly too high, most of all in the magnets Fe and FeSn, at 1.7 and 2.6 times the measured."}, "notes": ["BoltzTraP2 interpolated the bands from 111 irreducible k-points. The sums over the Fermi surface are at 300 K, without spin–orbit coupling. The plasma frequency is Drude's, unscreened. All electrons are taken to have one mean free path λ, which isn't calculated. Correlations that make electrons heavier are left out."], "values": {"plasma_frequency_eV": 2.74, "rms_fermi_velocity_1e5_m_per_s": 3.48, "resistivity_times_mean_free_path_1e-16_ohm_m2": 24.9, "lowest_plasma_frequency_eV": 2.13, "highest_plasma_frequency_eV": 3.0, "resistivity_times_mean_free_path_along_best_axis_1e-16_ohm_m2": 21.5, "resistivity_times_mean_free_path_along_worst_axis_1e-16_ohm_m2": 36.2}, "structure": {"cell": {"a": 6.737, "c": 17.534}, "sites": [["Ba", "6c", 0, 0, 0.2818], ["Pd", "18h", 0.1398, 0.8602, 0.1163], ["Sb", "3a", 0, 0, 0], ["As", "3b", 0, 0, 0.5]], "relaxed_in": "r²SCAN", "starting_structure": "a calculated one from the Alexandria database"}, "ground_state": {"method": "r²SCAN", "program": "dft", "energy_above_hull_meV_per_atom": 48, "magnetic_order": "none"}, "notes_on_the_results": {"notes": ["The plasma frequency is 3.00 eV in the ab plane and 2.13 along c, with a root mean square of 2.74. On their own k-mesh, these sums have 0.55 states per eV and atom at the Fermi level.", "The resistivity times λ is 21.5 × 10⁻¹⁶ Ω m² in the ab plane and 36.2 along c, with a harmonic mean of 24.9."]}, "run_times": {"this_property": ["r²SCAN single point with band energies (10 atoms, 6×6×6 k-mesh, bands at 44 k-points): 23 s on 4 vCPUs (AMD EPYC).", "r²SCAN single point with band energies, 2 runs (10 atoms, 6×6×6 k-mesh): 11 s (bands at 111 k-points) and 31 s (bands at 320 k-points) on 16 vCPUs (AMD EPYC).", "BoltzTraP2, band interpolation and Boltzmann transport, 2 runs (10 atoms, 4 bands): 3 s (44 irreducible k-points) and 3 s (111 irreducible k-points) on 4 vCPUs (AMD EPYC).", "Together these used 13 vCPU-minutes."]}}